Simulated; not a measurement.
{"formula": "RbK2SbBr8", "space_group": "P-1", "property": "relaxed structure and formation energy", "method": {"name": "r²SCAN+rVV10", "program": "dft"}, "notes": ["The values with spin–orbit coupling rest on a further run, with no atom moved. All the others leave it out.", "The hull is built from a list of measured and predicted phases of these elements, in the same method. Most of those were relaxed by a learned potential and then loosely by DFT, which in a few left the potential's cell as it was.", "A label such as Br1 counts that element's sites, in the structure's order.", "The formation energy is relative to bcc Rb, bcc K, rhombohedral Sb and solid Br₂.", "Our list of phases has no other structure of this formula, so none was compared."], "caution": "Some of these results are doubtful; see the notes after them.", "values": {"formation_energy_eV_per_atom": -1.195, "energy_above_hull_meV_per_atom": 74, "cohesive_energy_eV_per_atom": 2.64, "band_gap_eV": 0.91, "gap_is_direct": false, "least_direct_gap_eV": 0.99, "density_g_per_cm3": 3.71, "volume_Å3_per_atom": 34.46, "magnetic_order": "none", "formation_energy_with_spin_orbit_eV_per_atom": -1.193, "band_gap_with_spin_orbit_eV": 0.89, "least_direct_gap_with_spin_orbit_eV": 0.94, "dimensions_of_bonding": 3, "is_polar": false, "nearest_neighbours_Å": {"Sb–Br": 2.6, "Br–Br": 3.11, "K–Br": 3.15, "Rb–Br": 3.49}, "neighbours": {"Rb": "8 Br (4 at 3.49, 2 at 3.82 and 2 at 4.13 Å) [2 more Br at 4.68 Å]", "K": "8 Br (7 at 3.15 to 3.51 and 1 at 4.09 Å) [1 more Br at 4.44 Å]", "Sb": "6 Br (4 at 2.60 and 2 at 2.66 Å) [SbBr₆ octahedron]", "Br1": "1 Sb at 2.60 Å and 2 K at 3.29 and 3.34 Å", "Br2": "1 Sb at 2.66 Å, 2 K at 3.37 and 3.51 Å and 1 Rb at 3.82 Å", "Br3": "1 Br at 3.11 Å, 2 K at 3.15 and 3.42 Å and 2 Rb at 3.49 and 4.13 Å", "Br4": "1 Sb at 2.60 Å, 1 Br at 3.11 Å, 2 K at 3.42 and 4.09 Å and 1 Rb at 3.49 Å"}, "lowest_mixture_of_other_formulas": [{"formula": "K2SbBr6", "space_group": "P2_1/c", "share_of_atoms": 0.375, "formation_energy_eV_per_atom": -1.222, "structure_is_from": "Alexandria"}, {"formula": "Rb2SbBr6", "space_group": "Fm-3m", "share_of_atoms": 0.375, "formation_energy_eV_per_atom": -1.263, "structure_is_from": "the Materials Project"}, {"formula": "KBr3", "space_group": "Pnma", "share_of_atoms": 0.167, "formation_energy_eV_per_atom": -1.036, "structure_is_by_analogy": true}, {"formula": "KBr", "space_group": "Fm-3m", "share_of_atoms": 0.083, "formation_energy_eV_per_atom": -1.979, "structure_is_from": "the Materials Project"}], "energy_above_that_mixture_meV_per_atom": 74}, "structure": {"cell": {"a": 6.269, "b": 7.271, "c": 9.909, "alpha": 86.08, "beta": 83.99, "gamma": 67.07}, "sites": [["Rb", "1a", 0, 0, 0], ["K", "2i", 0.1717, 0.4466, 0.2396], ["Sb", "1b", 0, 0, 0.5], ["Br", "2i", 0.2134, 0.2305, 0.5433], ["Br", "2i", 0.2553, 0.722, 0.6707], ["Br", "2i", 0.3075, 0.3106, 0.9365], ["Br", "2i", 0.2966, 0.8526, 0.2934]], "relaxed_in": "r²SCAN+rVV10", "before_relaxation": {"source": "a calculated one from the Alexandria database", "space_group": "P-1", "cell": {"a": 6.495, "b": 8.011, "c": 9.832, "alpha": 86, "beta": 79.86, "gamma": 69.19}, "sites": [["Rb", "1a", 0, 0, 0], ["K", "2i", 0.1414, 0.4695, 0.2443], ["Sb", "1b", 0, 0, 0.5], ["Br", "2i", 0.2156, 0.2194, 0.5296], ["Br", "2i", 0.223, 0.7616, 0.6809], ["Br", "2i", 0.2887, 0.3105, 0.9337], ["Br", "2i", 0.3114, 0.8455, 0.29]]}}, "notes_on_the_results": {"notes": ["DFT reaches this structure both by itself and after a learned potential has taken the relaxation's first steps. No distortion of lower symmetry was looked for, except any that an order of spins or orbitals brings, so the crystal may be unstable against one.", "No moments survive from a start with parallel spins.", "The band gap is indirect, from the zone-boundary point k = (0, 0, 0.5) to Γ. The least direct gap lies at Γ. Here k is in the reciprocal axes of the conventional cell.", "At its size, the gap in r²SCAN+rVV10 is typically 20 to 40% too narrow, by our tests, and can be under half the real one."], "on_the_method": {"known_error": "On compounds with a large volume per atom in our tests, it missed measured formation enthalpies by 0.06 eV per atom and volumes by 1.7% on average. Its competing phases and elements may have used any of our builds. Put on one zero, their energies agreed within 0.13 meV per atom in nine of ten, but about one magnetic run in fifty ended in another state."}}, "run_times": {"relaxation_and_ground_state": ["The learned potential PET-MAD, first guess at the structure, which DFT may not use (12 atoms): 17 s on 4 vCPUs (AMD EPYC).", "r²SCAN+rVV10 single point, 3 runs (12 atoms): from 7 s (24 k-points, spin-polarised) to 7 s (105 k-points) on 16 vCPUs, summing to 21 s.", "r²SCAN+rVV10 single point (12 atoms, 32 k-points): 6 s on 4 vCPUs (AMD EPYC).", "r²SCAN+rVV10 relaxation, 3 runs (12 atoms): from 5 s (24 k-points, 2 steps) to 14 s (48 k-points, 12 steps) on 16 vCPUs (AMD EPYC), summing to 29 s.", "r²SCAN+rVV10 single point with band energies, 2 runs (12 atoms, 60 k-points): 5 s (bands at 37 k-points) and 9 s (bands at 215 k-points) on 16 vCPUs (AMD EPYC).", "r²SCAN+rVV10+SOC single point with band energies (12 atoms, 32 k-points, bands at 13 k-points): 15 s on 16 vCPUs (Intel Xeon).", "Together these used 23 vCPU-minutes."]}}